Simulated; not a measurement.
{"formula": "Na2CaIrO4", "space_group": "P2/m", "property": "band gap", "method": {"name": "HSE06, without phonons or spin–orbit coupling", "program": "The DFT code (and the DFT code for the ground state's spin–orbit coupling)", "known_error": "In our one test on a magnet of a 4d or 5d metal HSE06's gap was about 2 eV wider than the measured one, and in 44 magnetic insulators of 3d metals it missed by 0.7 eV on average."}, "notes": ["Whether the gap is direct is judged in the zone of the magnetic cell, which is twice as large as the crystal's primitive cell and folds its bands.", "HSE06 with spin–orbit coupling isn't set up here for magnets.", "Spin–orbit coupling, which is left out, may change this gap.", "An atomic sphere holds only a third to three quarters of a 4d or 5d ion's spin.", "The remaining notes are on the crystal's structure and ground state.", "The ground state's two gaps alone don't show whether spin–orbit coupling has inverted the bands.", "Without a U, r²SCAN can turn an insulating oxide or halide with moments into a metal.", "The magnetic orders were compared without spin–orbit coupling, which is strong on Ir, and can change which is lowest.", "r²SCAN can give a metal moments that are too large, or that the real one lacks, and can choose the wrong order."], "caution": "Some of these results are doubtful; see the notes after them.", "structure": {"cell": {"a": 5.503, "b": 3.252, "c": 5.666, "beta": 109.13}, "sites": [["Na", "1a", 0, 0, 0], ["Na", "1e", 0.5, 0.5, 0], ["Ca", "1f", 0, 0.5, 0.5], ["Ir", "1g", 0.5, 0, 0.5], ["O", "2m", 0.2701, 0, 0.7198], ["O", "2n", 0.3023, 0.5, 0.3012]], "relaxed_in": "r²SCAN", "starting_structure": "a calculated one from the Alexandria database"}, "values": {"band_gap_eV": 1.25, "gap_type": "indirect", "least_direct_gap_eV": 1.36, "band_gap_with_spin_orbit_eV": null, "sizes_of_the_largest_moments_within_atomic_spheres_μB": {"Ir": 0.51}}, "ground_state": {"method": "r²SCAN", "program": "The DFT code, and the DFT code for spin–orbit coupling, in r²SCAN's locally collinear form", "energy_above_hull_meV_per_atom": 47, "band_gap_eV": 0.0, "band_gap_with_spin_orbit_eV": 0.14, "magnetic_order": "antiferromagnetic", "kind_of_order_is_decided_in_this_method": false}, "notes_on_the_results": {"notes": ["HSE06's state is the lower of two that were found with the d or f orbitals filled differently, by 8 meV per atom.", "HSE06 can hold up moments and open a false gap in a compound of a 4d or 5d metal that is really a metal, as many ruthenates and molybdates are.", "The structure was relaxed as a metal's, since r²SCAN leaves it no gap.", "The remaining notes are on the crystal's structure and ground state.", "The magnetic order is undecided, since the lowest states are too close to rank with confidence.", "The run with the coupling has a gap of 0.14 eV, and the ground state has none without it, where one under 0.05 eV counts as none. The spins' common axis was held where it started, and another may be lower in energy.", "With spin–orbit coupling, Ir's spin density can point many ways within each atom, and r²SCAN has no unique form for that. The run with it takes the locally collinear form, which follows the spin's direction at each point. The gap and Ir's spin can depend strongly on that choice, and on the code. The projected form, which is the DFT code's default and takes only the spin along one axis, tends to give narrower gaps, and the multicollinear form wider ones. None is known to be the most accurate."]}, "run_times": {"this_property": ["HSE06 single point with band energies, 4 runs (16 atoms, 80 k-points, spin-polarised): from 76 s (bands at 13 k-points) to 2.1 min (bands at 14 k-points) on 16 vCPUs (Intel Xeon), summing to 7.0 min.", "PBEsol+U single point, 4 runs (16 atoms, 18 k-points, spin-polarised): 5 to 11 s each on 4 vCPUs, summing to 30 s.", "PBEsol+U search for the lowest filling of the orbitals (16 atoms, 18 k-points, spin-polarised, light settings): 4.0 min on 4 vCPUs (Intel Xeon).", "Together these used 2.2 vCPU-hours."]}}